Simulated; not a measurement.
{"formula": "TlOBr", "space_group": "Pmmn", "property": "Bader charges", "method": {"name": "r²SCAN+rVV10, with Bader's analysis of the density", "program": "our DFT code", "known_error": "In our tests on over 100 crystals, our DFT code's and VASP's mean charges of an element differed by 0.01 e in the median, and by about 0.3 e at most, in perchlorates, where our DFT code's match a calculation with all the electrons."}, "notes": ["A Bader charge is not an oxidation state: in a salt it's usually smaller, and in an alloy it also counts how the atoms share the space.", "Our own script averages the atoms' charges, and gives any maximum of the density on a bond between two like atoms of a non-metal or metalloid to those atoms.", "The values leave out spin–orbit coupling."], "caution": "The crystal's structure or ground state is in some doubt; see the notes after the results.", "values": {"mean_charges_e": {"Tl": 1.47, "Br": -0.4, "O": -1.07}, "mean_basin_volumes_Å3": {"Tl": 17.9, "Br": 36.8, "O": 13.8}}, "structure": {"origin_choice": 2, "cell": {"a": 3.779, "b": 4.164, "c": 8.723}, "sites": [["Tl", "2a", 0.25, 0.25, 0.1227], ["Br", "2b", 0.25, 0.75, 0.6496], ["O", "2b", 0.25, 0.75, 0.0372]], "relaxed_in": "r²SCAN+rVV10", "starting_structure": "a calculated one, made by putting other elements into a structure from the Materials Project or the Crystallography Open Database and relaxing it with the learned potential PET-OMat"}, "ground_state": {"method": "r²SCAN+rVV10", "program": "our DFT code", "energy_above_hull_meV_per_atom": 0, "magnetic_order": "none"}, "notes_on_the_results": {"notes": ["The remaining notes are on the crystal's structure and ground state.", "Learned potentials relaxed some other structures of this formula and put them higher, and DFT didn't calculate them, so one may still be lower.", "At its size, the gap in r²SCAN+rVV10 is typically 20 to 40% too narrow, by our tests, and can be under half the real one."]}, "run_times": {"this_property": ["Our DFT code, r²SCAN+rVV10 single point with Bader charges (6 atoms, 252 k-points): 11 s on 4 vCPUs (AMD EPYC)."]}}